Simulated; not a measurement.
{"material": "amorphous SiO₂/largely crystalline HfO₂ with an oxide layer of 50% Sn and 50% W, at 10.9×10¹⁴ cations/cm²", "family": "thinner and thicker dipole layers between amorphous silica and largely crystalline hafnia", "design": {"dopant": "W", "codopant": "Sn", "share": 50, "cations": 12}, "added_cations_1e14_per_cm2": {"Sn": 5.44, "W": 5.44}, "method": "Learned potentials made this structure. NEP89 quenched the two films, and PET-MAD relaxed them, and then, with every mass set to 25 u, melted the middle of the stack at 5000 K, held it at 3200 K for 4.5 ps, cooled it to 1400 K in 9 ps and then to 100 K, and relaxed it. r²SCAN at 500 eV (PAW, Γ point, dipole correction) then relaxed it for up to 12 steps, towards 0.12 eV/Å. Atoms tagged 0 stayed where the potentials put them, and those tagged 2 moved as one body. The undoped stacks' and crystalline oxides' values were calculated beforehand in the DFT code, with the same PAW files. A threshold shift is the vacuum step of a blank, which is the same stack with a layer of HfO₂, less this stack's. The blank's layer has as many cations as this one. What HSE06 adds to the blank is taken from a blank with eight. No cell was tested for whether bonds still join the silica to the hafnia.", "check_against_measurements": "At this dose the method failed its check. With La, Al and Y, mean shifts from the blank were 0.37 V off, where predicting no shift gives 0.29, though the three came out in the measured order. From the stack with no layer, which wasn't the check's zero, they were 0.20 V off. The measured values were interpolated or scaled from other doses, and the other elements and quantities are unchecked at this one. No measured shift was compared for Sn. No measured shift was compared for W.", "limits": "There is no silicon channel, gate metal or fixed charge, and the layer was put at the interface by hand. The potentials have no explicit long-range electrostatics. PET-MAD's energies favour large dipoles more than r²SCAN's do, so it probably exaggerates differences between layers. The slab's free faces can set its gap. The melt's height is fixed by an assumed volume for each oxide, which the added thickness mostly repeats.", "note": "This is one small glass. Its step scatters from glass to glass by 0.6 to 1.2 V, depending on the layer, so only the mean of many is a prediction. A state's shares are as the DFT code divides it among the atoms, and another division would give other shares.", "zero_of_the_shifts": "The blank only adds HfO₂ to HfO₂, which should shift nothing, yet its vacuum step lies 0.41 ± 0.05 V from that of the stack with no layer, for an unknown cause. So the zero of these shifts is unsure by about that much, and those from the blank were mostly more negative than the measured ones.", "threshold_shift_of_all_cells_V": {"mean": -0.424, "standard_error": 0.084, "cells": 115, "mean_from_the_stack_with_no_layer": -0.031}, "r2SCAN": {"vacuum_step_hafnia_less_silica_eV": -1.194, "slab_gap_eV": 2.69, "highest_filled_state_shares": {"O": 0.94, "Si": 0.0, "Hf": 0.05, "Sn": 0.0, "W": 0.0}, "lowest_empty_state_shares": {"O": 0.41, "Si": 0.0, "Hf": 0.02, "Sn": 0.08, "W": 0.48}, "threshold_shift_V": 0.126, "largest_force_left_eV_per_angstrom": 0.095, "dopants": {"Sn": {"effective_coordination_number": 5.39, "oxygen_bond_angstrom": 2.048, "share_of_its_oxygens_on_Si": 0.17, "share_of_its_oxygens_on_Hf": 0.45}, "W": {"effective_coordination_number": 4.75, "oxygen_bond_angstrom": 1.848, "share_of_its_oxygens_on_Si": 0.14, "share_of_its_oxygens_on_Hf": 0.32}}, "Si_O_Si_bridges": 44, "oxygens_on_one_Si": 8, "O_O_bonds": 0}, "structure_from_the_learned_potentials": {"cell_angstrom": [10.5, 10.5, 32.0], "elements": "O O Si O Si O Si O O O O Si O Si O O Si O O O O O O Si O O O O Si O O O Si Si Si O O Si O O Si O Si O O Si Si O O Si O Si Si O Si Si O O O O O O O O O O O Si O O Si Si Hf O O Hf O Hf Hf O O O O O O Hf O Hf O O O O O Hf Hf O Hf Hf O O Hf Hf O O Hf Hf Hf O O Hf O Hf O O O O O O Hf Hf O O O Hf O Hf O O O O O O O O O O O O Hf O O O Hf Hf O O O Sn O O W O O W O Sn O O O Sn O O O O O O Sn O O O Sn Sn O O O O W O O W O O W W O O", "tags": "111000110001001010101111110011110111101001001100010100001011100110110101222222112212222211212222122111211211212111222212121211211121111121121121111111111111111111111111111111111111111111", "positions_angstrom": [[5.221, 5.007, 13.181], [4.877, 2.919, 15.04], [1.499, 2.929, 13.212], [10.055, 2.446, 9.149], [4.059, 4.326, 6.199], [10.076, 6.903, 7.991], [4.253, 4.222, 14.233], [5.601, 1.647, 20.771], [9.13, 8.247, 6.112], [6.52, 6.773, 7.954], [8.006, 0.011, 6.044], [4.353, 8.581, 10.926], [5.602, 4.932, 6.133], [1.937, 6.441, 5.891], [1.321, 7.388, 9.906], [5.473, 0.71, 6.782], [6.509, 5.157, 12.196], [7.048, 4.171, 8.186], [7.357, 6.535, 12.276], [9.766, 10.467, 7.897], [9.057, 0.333, 10.373], [5.493, 7.99, 9.984], [3.318, 9.494, 10.003], [2.445, 0.058, 10.81], [4.868, 2.978, 9.285], [9.928, 7.33, 11.904], [3.003, 5.303, 5.353], [2.064, 6.485, 7.516], [8.805, 10.489, 11.939], [5.012, 9.732, 18.985], [2.09, 3.293, 9.474], [1.426, 9.359, 14.644], [3.913, 1.186, 6.626], [8.381, 7.613, 11.559], [6.31, 3.704, 9.566], [1.782, 9.651, 12.073], [2.947, 3.675, 13.383], [9.46, 9.825, 6.407], [6.071, 4.926, 10.629], [7.665, 1.368, 8.239], [1.809, 9.397, 6.148], [8.073, 7.65, 9.946], [6.841, 5.403, 7.13], [6.835, 9.361, 8.158], [7.969, 9.116, 12.073], [0.883, 2.45, 10.143], [6.793, 7.977, 9.013], [0.389, 10.054, 5.623], [3.007, 0.001, 5.916], [4.649, 0.667, 12.454], [3.948, 2.685, 5.907], [3.407, 3.031, 8.587], [1.074, 7.456, 8.352], [0.328, 6.162, 5.586], [9.141, 1.09, 8.913], [9.542, 6.713, 6.464], [4.222, 0.543, 14.008], [3.537, 4.511, 7.68], [3.388, 1.149, 11.538], [7.232, 2.646, 10.396], [0.823, 3.005, 11.696], [3.166, 1.264, 8.071], [1.465, 8.93, 7.711], [1.577, 1.352, 13.612], [3.469, 7.482, 11.703], [2.218, 7.992, 5.386], [10.052, 10.306, 12.942], [7.145, 2.436, 12.005], [8.254, 5.712, 6.351], [1.25, 0.859, 10.14], [6.946, 0.243, 7.288], [1.058, 10.342, 13.463], [9.736, 8.83, 26.21], [2.732, 2.333, 24.641], [7.981, 4.737, 26.636], [7.984, 0.923, 25.121], [9.73, 2.335, 24.638], [4.483, 0.923, 25.124], [2.948, 7.654, 22.476], [7.89, 3.692, 22.772], [2.732, 7.581, 24.624], [0.984, 9.975, 26.642], [4.266, 3.69, 22.592], [7.987, 9.979, 26.642], [9.734, 5.054, 24.822], [6.234, 8.832, 26.214], [6.232, 10.308, 24.832], [0.986, 6.168, 25.104], [1.064, 1.523, 18.989], [5.543, 10.069, 16.055], [4.48, 9.978, 26.647], [0.857, 1.205, 22.873], [9.739, 7.581, 24.622], [2.734, 3.586, 26.222], [6.233, 3.59, 26.218], [7.982, 2.293, 26.593], [9.503, 1.426, 18.387], [9.732, 3.587, 26.22], [9.735, 10.308, 24.826], [4.384, 9.097, 22.816], [0.82, 5.107, 21.5], [6.24, 2.762, 19.12], [4.485, 2.291, 26.598], [7.553, 0.85, 19.369], [5.991, 2.815, 22.488], [0.984, 0.922, 25.12], [10.014, 8.038, 22.524], [2.061, 9.036, 19.331], [0.984, 7.532, 26.58], [6.269, 7.852, 22.618], [0.984, 4.731, 26.638], [0.882, 10.462, 20.514], [8.122, 3.071, 18.336], [2.726, 0.899, 21.009], [6.234, 5.054, 24.816], [7.987, 7.539, 26.575], [6.229, 2.334, 24.637], [2.736, 5.051, 24.824], [4.49, 10.492, 21.333], [7.984, 6.172, 25.102], [6.569, 6.892, 20.706], [4.485, 4.735, 26.638], [8.105, 8.876, 22.791], [2.734, 8.83, 26.212], [1.17, 6.503, 23.014], [8.033, 5.193, 21.369], [0.98, 2.288, 26.595], [4.138, 8.011, 20.607], [1.377, 8.992, 22.087], [0.396, 4.099, 18.186], [6.236, 7.584, 24.623], [10.194, 10.014, 18.649], [8.066, 6.798, 17.04], [2.241, 3.504, 16.662], [9.732, 6.481, 21.361], [7.674, 6.338, 23.0], [4.487, 7.538, 26.575], [2.162, 7.889, 16.863], [2.636, 2.513, 22.483], [2.734, 10.306, 24.828], [0.819, 5.808, 15.919], [4.507, 1.194, 22.982], [4.484, 6.17, 25.103], [9.704, 2.51, 22.512], [4.164, 3.517, 18.616], [1.525, 6.936, 13.714], [1.932, 6.672, 20.554], [1.442, 7.526, 11.823], [10.289, 2.112, 16.558], [3.995, 5.323, 15.422], [1.757, 7.355, 18.828], [2.64, 5.796, 18.253], [7.286, 8.615, 18.669], [8.035, 5.1, 17.621], [0.024, 7.249, 18.524], [4.274, 5.114, 17.346], [6.482, 4.021, 20.661], [2.14, 3.704, 20.716], [6.26, 4.59, 17.544], [6.553, 10.379, 17.79], [5.08, 6.877, 18.217], [9.971, 8.161, 15.866], [5.717, 1.699, 17.354], [9.686, 1.298, 20.72], [9.716, 3.976, 21.074], [8.116, 1.307, 12.565], [9.105, 8.612, 17.659], [4.563, 6.524, 22.97], [0.98, 3.747, 22.957], [7.96, 1.175, 22.818], [8.091, 10.404, 21.261], [2.135, 3.186, 18.794], [8.447, 5.504, 19.269], [9.138, 4.481, 16.302], [5.664, 1.9, 12.358], [0.575, 3.595, 14.374], [1.092, 7.523, 15.431], [6.312, 9.417, 21.126], [8.386, 10.458, 16.995], [4.614, 1.14, 15.741], [3.116, 0.983, 16.509], [9.706, 9.268, 20.94], [5.601, 7.964, 19.528], [0.456, 3.762, 16.272], [7.442, 3.885, 12.652], [5.06, 9.695, 11.93]]}, "structure_after_r2SCAN": {"cell_angstrom": [10.5, 10.5, 32.0], "elements": "O O Si O Si O Si O O O O Si O Si O O Si O O O O O O Si O O O O Si O O O Si Si Si O O Si O O Si O Si O O Si Si O O Si O Si Si O Si Si O O O O O O O O O O O Si O O Si Si Hf O O Hf O Hf Hf O O O O O O Hf O Hf O O O O O Hf Hf O Hf Hf O O Hf Hf O O Hf Hf Hf O O Hf O Hf O O O O O O Hf Hf O O O Hf O Hf O O O O O O O O O O O O Hf O O O Hf Hf O O O Sn O O W O O W O Sn O O O Sn O O O O O O Sn O O O Sn Sn O O O O W O O W O O W W O O", "tags": "111000110001001010101111110011110111101001001100010100001011100110110101222222112212222211212222122111211211212111222212121211211121111121121121111111111111111111111111111111111111111111", "positions_angstrom": [[5.148, 5.122, 13.064], [4.566, 3.073, 14.849], [1.36, 3.11, 13.078], [10.055, 2.446, 9.149], [4.059, 4.326, 6.199], [10.076, 6.903, 7.991], [4.052, 4.41, 14.026], [5.148, 1.777, 20.43], [9.13, 8.247, 6.112], [6.52, 6.773, 7.954], [8.006, 0.011, 6.044], [4.34, 8.621, 10.878], [5.602, 4.932, 6.133], [1.937, 6.441, 5.891], [1.304, 7.378, 9.906], [5.473, 0.71, 6.782], [6.486, 5.227, 12.153], [7.048, 4.171, 8.186], [7.354, 6.588, 12.26], [9.766, 10.467, 7.897], [9.017, 0.341, 10.357], [5.493, 7.992, 9.98], [3.3, 9.496, 9.917], [2.461, 0.118, 10.68], [4.883, 2.984, 9.277], [9.92, 7.443, 11.908], [3.003, 5.303, 5.353], [2.064, 6.485, 7.516], [8.766, 10.54, 11.925], [4.579, 9.785, 18.567], [2.104, 3.31, 9.447], [1.388, 9.553, 14.572], [3.913, 1.186, 6.626], [8.366, 7.682, 11.558], [6.313, 3.723, 9.561], [1.822, 9.784, 12.008], [2.79, 3.888, 13.113], [9.46, 9.825, 6.407], [6.088, 4.975, 10.584], [7.665, 1.368, 8.239], [1.809, 9.397, 6.148], [8.078, 7.689, 9.943], [6.841, 5.403, 7.13], [6.835, 9.361, 8.158], [7.922, 9.174, 12.074], [0.874, 2.491, 10.09], [6.793, 7.977, 9.013], [0.389, 10.054, 5.623], [3.007, 0.001, 5.916], [4.602, 0.756, 12.3], [3.948, 2.685, 5.907], [3.425, 3.034, 8.58], [1.074, 7.456, 8.352], [0.328, 6.162, 5.586], [9.141, 1.09, 8.913], [9.542, 6.713, 6.464], [3.934, 0.676, 13.765], [3.537, 4.511, 7.68], [3.434, 1.254, 11.284], [7.246, 2.689, 10.402], [0.682, 3.118, 11.584], [3.166, 1.264, 8.071], [1.465, 8.93, 7.711], [1.474, 1.542, 13.478], [3.448, 7.552, 11.68], [2.218, 7.992, 5.386], [10.055, 10.348, 12.853], [7.141, 2.498, 12.01], [8.254, 5.712, 6.351], [1.22, 0.895, 10.081], [6.946, 0.243, 7.288], [1.053, 10.502, 13.358], [9.164, 8.962, 25.865], [2.161, 2.465, 24.296], [7.41, 4.869, 26.291], [7.413, 1.055, 24.776], [9.159, 2.467, 24.293], [3.912, 1.055, 24.779], [2.363, 7.763, 22.141], [7.373, 3.874, 22.468], [2.161, 7.713, 24.28], [0.412, 10.107, 26.297], [3.778, 3.822, 22.291], [7.416, 10.111, 26.297], [9.163, 5.186, 24.477], [5.663, 8.964, 25.869], [5.661, 10.44, 24.487], [0.414, 6.301, 24.759], [0.581, 1.742, 18.791], [5.163, 10.193, 15.758], [3.909, 10.111, 26.302], [0.287, 1.313, 22.428], [9.168, 7.713, 24.277], [2.163, 3.718, 25.878], [5.662, 3.722, 25.873], [7.41, 2.425, 26.248], [9.092, 1.577, 18.083], [9.161, 3.72, 25.875], [9.164, 10.44, 24.481], [3.78, 9.209, 22.317], [0.258, 5.252, 21.16], [5.839, 2.889, 18.794], [3.914, 2.423, 26.253], [7.085, 0.986, 19.03], [5.51, 2.946, 22.159], [0.412, 1.054, 24.775], [9.426, 8.168, 22.21], [1.639, 9.289, 19.256], [0.412, 7.665, 26.235], [5.712, 7.987, 22.268], [0.413, 4.863, 26.293], [0.353, 10.696, 20.394], [7.739, 3.232, 17.992], [2.243, 1.161, 20.697], [5.662, 5.187, 24.471], [7.415, 7.671, 26.23], [5.658, 2.466, 24.292], [2.164, 5.184, 24.479], [3.968, 10.697, 20.973], [7.413, 6.304, 24.757], [6.107, 7.028, 20.386], [3.914, 4.868, 26.293], [7.516, 9.049, 22.46], [2.162, 8.962, 25.867], [0.563, 6.613, 22.696], [7.5, 5.373, 21.028], [0.408, 2.42, 26.25], [3.634, 7.905, 20.075], [0.793, 9.128, 21.872], [0.053, 4.338, 17.95], [5.664, 7.716, 24.278], [9.765, 10.187, 18.406], [7.753, 6.94, 16.67], [1.98, 3.795, 16.523], [9.188, 6.652, 20.987], [7.151, 6.508, 22.668], [3.916, 7.67, 26.23], [1.96, 8.134, 16.773], [2.135, 2.715, 22.163], [2.162, 10.438, 24.484], [0.538, 6.059, 15.795], [4.004, 1.316, 22.642], [3.913, 6.302, 24.758], [9.132, 2.687, 22.163], [3.807, 3.631, 18.401], [1.509, 7.117, 13.682], [1.412, 6.833, 20.363], [1.433, 7.657, 11.798], [10.012, 2.332, 16.332], [3.714, 5.525, 15.161], [1.449, 7.609, 18.668], [2.329, 6.016, 18.14], [6.937, 8.734, 18.369], [7.594, 5.247, 17.262], [-0.27, 7.463, 18.271], [3.791, 5.197, 17.077], [6.011, 4.145, 20.338], [1.682, 3.927, 20.431], [5.843, 4.691, 17.149], [6.184, 10.455, 17.46], [4.796, 6.96, 17.772], [9.784, 8.439, 15.646], [5.35, 1.806, 17.067], [9.114, 1.487, 20.401], [9.163, 4.135, 20.719], [8.125, 1.377, 12.563], [8.766, 8.76, 17.383], [4.0, 6.674, 22.628], [0.409, 3.868, 22.608], [7.35, 1.346, 22.463], [7.518, 10.552, 20.924], [1.764, 3.31, 18.555], [7.929, 5.662, 18.915], [8.805, 4.646, 15.975], [5.664, 1.943, 12.348], [0.438, 3.81, 14.218], [0.917, 7.759, 15.323], [5.749, 9.541, 20.761], [8.02, 10.585, 16.673], [4.254, 1.292, 15.5], [2.743, 1.166, 16.257], [9.17, 9.473, 20.688], [5.149, 8.047, 19.13], [0.097, 4.02, 16.088], [7.387, 3.951, 12.663], [5.039, 9.776, 11.836]]}, "run_times": ["melt and quench of 2 cells with the learned potential PET-MAD, 64 runs (186 atoms): 2,515 to 9,291 s each on 4 vCPUs (AMD EPYC, Intel Xeon).", "r²SCAN relaxation, 127 runs (186 atoms): 167 to 864 s each on 16 vCPUs (AMD EPYC, Intel Xeon).", "HSE06 single point, 4 runs (186 atoms): 613 to 890 s each on 16 vCPUs (AMD EPYC)."]}